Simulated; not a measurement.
{"formula": "PbCu4(AsO4)3", "space_group": "P-1", "property": "magnetic moments under pressure", "method": {"name": "r²SCAN, from cells of slightly less and more volume with the shape and atoms relaxed, at 0 K", "program": "dft", "known_error": "In our tests of r²SCAN on three strongly magnetic metals, the net moment's fall with pressure was within 12% of the measured one in two of them, but three times too small in YFe₂, and in 29 crystals whose d ln m/d ln V was 1 or more, another meta-GGA found no magnetic order in half, and typically differed by a factor of two in the rest."}, "notes": ["The values leave out spin–orbit coupling.", "The remaining notes are on the crystal's structure and ground state.", "r²SCAN binds monovalent Cu in oxides too weakly against divalent Cu and the metal, by about 0.1 eV for each Cu atom in our test against measurement. So it makes Cu₂O unstable against CuO and Cu, though the real one is stable.", "Without a U, r²SCAN can turn an insulating oxide or halide with moments into a metal.", "r²SCAN can give a metal moments that are too large, or that the real one lacks, and can choose the wrong order."], "caution": "The crystal's structure or ground state is in some doubt; see the notes after the results.", "structure": {"cell": {"a": 5.233, "b": 8.369, "c": 11.41, "alpha": 89.97, "beta": 89.56, "gamma": 93.88}, "sites": [["Pb", "2i", 0.0012, 0.456, 0.1697], ["Cu", "1a", 0, 0, 0], ["Cu", "1g", 0, 0.5, 0.5], ["Cu", "2i", 0.228, 0.9582, 0.521], ["Cu", "2i", 0.4645, 0.9182, 0.8207], ["Cu", "2i", 0.4897, 0.2884, 0.6678], ["As", "2i", 0.0151, 0.9007, 0.2672], ["As", "2i", 0.4653, 0.3365, 0.39], ["As", "2i", 0.4624, 0.2714, 0.948], ["O", "2i", 0.135, 0.2842, 0.736], ["O", "2i", 0.1707, 0.9744, 0.1447], ["O", "2i", 0.2007, 0.9678, 0.6868], ["O", "2i", 0.2167, 0.6085, 0.6175], ["O", "2i", 0.2284, 0.3911, 0.9841], ["O", "2i", 0.2572, 0.8928, 0.3649], ["O", "2i", 0.2942, 0.5049, 0.3932], ["O", "2i", 0.3146, 0.0835, 0.9173], ["O", "2i", 0.3285, 0.752, 0.9431], ["O", "2i", 0.3763, 0.2242, 0.5096], ["O", "2i", 0.3735, 0.2441, 0.2651], ["O", "2i", 0.3791, 0.6601, 0.1751]], "relaxed_in": "r²SCAN", "starting_structure": "a calculated one from the Materials Project"}, "values": {"log_moment_slope_with_log_volume": 0.13, "hydrostatic_bulk_modulus_GPa": 76.0}, "ground_state": {"method": "r²SCAN", "program": "dft", "energy_above_hull_meV_per_atom": 3, "magnetic_order": "ferrimagnetic", "kind_of_order_is_decided_in_this_method": false}, "notes_on_the_results": {"notes": ["With 2% less and more volume (steps of 0.02 in ln V), and the shape and atoms relaxed, in the same magnetic order, the pressure changes by +1.63 and −1.41 GPa, which is a bulk modulus of 76.0 GPa. Each 1% of volume changes a by 0.33%, b by 0.52% and c by 0.16%, and the angles too.", "The integral of the spin density's size, which is 0.15 μB per atom, changes by −0.24% when squeezed and by +0.28% when stretched, so d ln m/d ln V is 0.13. The net moment doesn't change.", "The remaining notes are on the crystal's structure and ground state.", "The magnetic order is undecided, since the lowest states are too close to rank with confidence.", "The gap depends on the order: in r²SCAN and on the same k-points, another state, with opposed spins and no net moment, has a gap of 0.21 eV.", "The ground state's Fermi level lies about 0.7 eV below a gap of about 1.2 eV, with 6 holes between them for every 40 atoms."]}, "run_times": {"this_property": ["r²SCAN relaxation in a fixed cell, 9 runs (40 atoms, 180 k-points, spin-polarised): from 4.7 min (8 steps) to 9.4 min (5 steps) on 16 vCPUs (Intel Xeon), summing to 66 min."]}}